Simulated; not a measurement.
{"formula": "InVO4", "space_group": "C2/m", "property": "core-level binding energy in X-ray photoemission", "of": {"line": "In 3d5/2"}, "method": {"name": "HSE06 without the valence electrons' spin–orbit coupling, with a core electron taken out of one atom in a supercell of 72 atoms, and the valence electrons relaxed (ΔSCF)", "program": "dft", "known_error": "In our tests without moments, this calculation in HSE06 put 15 measured lines of elements past Ti too low by 0.4 to 2.8 eV, so only differences between one element's crystals should be set against measurements."}, "notes": ["The hole leaves the supercell charged. The DFT code adds 0.41 eV for its periodic images, with the electrons' permittivity of 4.1 to 6.3 that it gives in r²SCAN.", "Counted from the valence band's top, an energy tells as much of that top as of the atom's charge, and a spectrum that is counted from the Fermi level would lie higher.", "The energies are the calculation's own, with no measured line to set their scale. In the supercell, the DFT code's search for a lower state of the electrons was off. Satellites, vibrations and surfaces are left out.", "The remaining notes are on the crystal's structure and ground state.", "A crystal with this formula and space group has been made, but this one began from another, predicted structure, and needn't have the same arrangement of atoms.", "In our tests on thirteen oxides of pentavalent V, the gap in r²SCAN was from 13% narrower than the measured one to 30% wider, and more often wider."], "values": {"binding_energy_from_the_valence_band_top_eV": 439.59, "counted_from": "the valence band's top"}, "structure": {"cell": {"a": 12.863, "b": 3.71, "c": 6.873, "beta": 106.64}, "sites": [["In", "4i", 0.1948, 0, 0.2923], ["V", "4i", 0.0944, 0, 0.7224], ["O", "4i", 0.0439, 0, 0.3523], ["O", "4i", 0.1299, 0, -0.0266], ["O", "4i", 0.2397, 0, 0.6473], ["O", "4i", 0.3824, 0, 0.3101]], "relaxed_in": "r²SCAN", "starting_structure": "a guess, made by putting other elements into a known structure and scaling its cell"}, "ground_state": {"method": "r²SCAN", "program": "dft", "energy_above_hull_meV_per_atom": 112, "magnetic_order": "none"}, "notes_on_the_results": {"notes": ["The same calculation in plain r²SCAN gives 442.56 eV. Part of that difference is the core's own, and alike in all of the element's crystals.", "The energies include +0.05 eV, by which a finer search of the k-points moves their zero in the ground state's own functional.", "The remaining notes are on the crystal's structure and ground state.", "The crystal lies 112 meV per atom above another structure of this formula, a measured one (COD 2106117) in space group Cmcm."]}, "run_times": {"this_property": ["HSE06 single point (12 atoms, 60 k-points): 16 s on 16 vCPUs (Intel Xeon).", "r²SCAN DFPT permittivity and Born charges with their ground state (12 atoms, 135 k-points, further k-points of its own for the field's response): 10 s on 16 vCPUs (AMD EPYC).", "pydefect, image-charge correction: 1 s on 4 vCPUs (Intel Xeon).", "HSE06 ΔSCF core-level binding energy from a ground state and a spin-polarised core-hole run (72 atoms, 9 k-points): 29 min on 32 vCPUs (Intel Xeon).", "r²SCAN single point (12 atoms, 54 k-points): 13 s on 4 vCPUs (Intel Xeon).", "r²SCAN ΔSCF core-level binding energy from a ground state and a spin-polarised core-hole run (72 atoms, 9 k-points): 2.7 min on 16 vCPUs (Intel Xeon).", "Together these used 16 vCPU-hours."]}}